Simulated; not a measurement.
{"formula": "MnRuIrAl", "space_group": "F-43m", "property": "Bader charges", "method": {"name": "r²SCAN, with Bader's analysis of the density", "program": "our DFT code", "known_error": "In our tests on over 100 crystals, our DFT code's and VASP's mean charges of an element differed by 0.01 e in the median, and by about 0.3 e at most, in perchlorates, where our DFT code's match a calculation with all the electrons."}, "notes": ["A Bader charge is not an oxidation state: in a salt it's usually smaller, and in an alloy it also counts how the atoms share the space.", "Our own script averages the atoms' charges, and gives any maximum of the density on a bond between two like atoms of a non-metal or metalloid to those atoms.", "Electrons between the atoms, as in an electride, count as an atom's unless the density has a maximum there.", "The values leave out spin–orbit coupling.", "The remaining notes are on the crystal's structure and ground state.", "r²SCAN can give a metal moments that are too large, or that the real one lacks, and can choose the wrong order."], "structure": {"cell": {"a": 5.988}, "sites": [["Mn", "4a", 0, 0, 0], ["Ru", "4c", 0.25, 0.25, 0.25], ["Ir", "4d", 0.75, 0.75, 0.75], ["Al", "4b", 0.5, 0.5, 0.5]], "relaxed_in": "r²SCAN", "starting_structure": "a calculated one from the Alexandria database"}, "values": {"mean_charges_e": {"Mn": 0.88, "Ru": -1.03, "Ir": -1.97, "Al": 2.12}, "mean_basin_volumes_Å3": {"Mn": 9.4, "Ru": 17.9, "Ir": 21.7, "Al": 4.7}}, "ground_state": {"method": "r²SCAN", "program": "our DFT code", "energy_above_hull_meV_per_atom": 0, "magnetic_order": "antiferromagnetic"}, "run_times": {"this_property": ["Our DFT code, r²SCAN single point with Bader charges (8 atoms, 864 k-points, spin-polarised): 66 s on 4 vCPUs (AMD EPYC)."]}}